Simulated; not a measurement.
{"formula": "InAl4Sb5", "space_group": "Imm2", "property": "surface energy and band edges", "of": {"face": "(0 1 1)", "terminations": ["half a plane of Al, with Sb at 0.94 Å and In at 1.21 Å beneath it as cut", "half a plane of Al, with Sb at 0.44 Å beneath it as cut"]}, "method": {"name": "r²SCAN+rVV10 on a slab, with HSE06 for the band edges that are marked so", "program": "dft", "known_error": "We haven't tested such a face's values against measurement."}, "notes": ["The cut leaves half of one plane on each side, and a face that ends in a whole plane can have very different values.", "The cut breaks 6.0 Al–Sb (2.66 to 2.68 Å) and 4.0 In–Sb (2.79 Å) bonds per nm², for the two new faces together.", "The slab's two sides differ, so its energy and stress are their means, and any pair of numbers is in the order of the terminations.", "The slab is bare and stoichiometric. A learned potential (PET-OMat) chose its cut and starting positions, from which r²SCAN+rVV10 relaxed it, with its middle held. A reconstruction may have been missed.", "The remaining notes are on the crystal's structure and ground state.", "The gap in r²SCAN+rVV10 is typically 20 to 30% too narrow, by our tests.", "With spin–orbit coupling a gap in r²SCAN+rVV10 is usually too narrow, so it needn't be nearer the real one than the gap without."], "caution": "Some of these results are doubtful; see the notes after them.", "structure": {"cell": {"a": 4.401, "b": 22.021, "c": 6.23}, "sites": [["In", "2a", 0, 0, 0], ["Al", "4d", 0, 0.2021, 0.0005], ["Al", "4d", 0, 0.3975, 0.9989], ["Sb", "2b", 0, 0.5, 0.2244], ["Sb", "4d", 0, 0.1053, 0.2564], ["Sb", "4d", 0, 0.3, 0.2548]], "relaxed_in": "r²SCAN+rVV10", "starting_structure": "a calculated one, made by putting other elements into a structure from the Materials Project or the Crystallography Open Database and relaxing it with the learned potential PET-OMat", "slab": {"atoms": 80, "thickness_A": 24.0, "surface_cell": {"a": 8.8, "b": 11.65, "gamma": 79.1}}}, "values": {"mean_surface_energy_J_per_m2": 0.9, "ionisation_energy_eV": null, "electron_affinity_eV": null, "mean_tensile_surface_stress_averaged_over_directions_N_per_m": 0.9, "outer_atoms_move_out_from_slab_middle_A": [{"Al": -1.27}, {"Al": -1.98}]}, "ground_state": {"method": "r²SCAN+rVV10", "program": "dft", "energy_above_hull_meV_per_atom": 3, "magnetic_order": "none"}, "notes_on_the_results": {"notes": ["Once relaxed, the slab seems to have an electric field inside, which tilts its levels from one face to the other. So its levels are unreliable, and aren't given as values.", "Relaxing forms new Sb–Sb bonds of 2.92 Å.", "It moves Al atoms by up to 2.1 Å, so the values are of a face that has rearranged, and may no longer end as it was cut.", "The slab has a gap of at most 0.2 eV, because its faces have states of their own or charge passes between them. Moments or a larger reconstruction could widen the gap and lower the energy.", "The values leave out spin–orbit coupling, which takes the crystal's gap from 1.28 to 1.10 eV, and can move both band edges."]}, "run_times": {"this_property": ["The learned potential PET-OMat, first guess at the structure, which DFT may not use (10 atoms): 9 s on 4 vCPUs (AMD EPYC).", "The learned potential PET-OMat, screening and relaxations of candidate slabs, 4 runs (at most 128 atoms): from 78 s (1 face) to 4.2 min (14 faces) on 16 vCPUs, summing to 9.2 min.", "r²SCAN+rVV10 single point, 29 runs: from 9 s (20 atoms, 36 k-points) to 7.1 min (100 atoms, 28 k-points, cell with vacuum) on 16 vCPUs (AMD EPYC), summing to 50 min.", "r²SCAN+rVV10 single point, 9 runs (10 atoms): from 12 s (48 k-points) to 32 s (140 k-points) on 4 vCPUs (AMD EPYC), summing to 2.7 min.", "r²SCAN+rVV10 relaxation in a fixed cell, 3 runs (10 atoms, 12 k-points, cell with vacuum, 4 steps): 18 to 20 s each on 4 vCPUs (AMD EPYC), summing to 57 s.", "r²SCAN+rVV10 relaxation in a fixed cell, 11 runs (cell with vacuum): from 18 s (20 atoms, 20 k-points, 4 steps) to 10 min (80 atoms, 20 k-points, 7 steps) on 16 vCPUs (AMD EPYC), summing to 23 min.", "r²SCAN+rVV10 single point with band energies, 5 runs (cell with vacuum): from 29 s (20 atoms, 35 k-points, bands at 26 k-points) to 7.0 min (80 atoms, 35 k-points, bands at 17 k-points) on 16 vCPUs (AMD EPYC), summing to 14 min.", "r²SCAN+rVV10 single point with band energies, 2 runs (10 atoms, bands at 1 k-point): 9 s (25 k-points) and 13 s (64 k-points) on 4 vCPUs (AMD EPYC).", "HSE06 single point with band energies (10 atoms, 64 k-points, bands at 3 k-points): 66 s on 16 vCPUs (AMD EPYC).", "HSE06 single point, 4 runs (cell with vacuum): from 77 s (10 atoms, 12 k-points) to 19 min (30 atoms, 8 k-points) on 16 vCPUs (AMD EPYC), summing to 24 min.", "HSE06 single point, 2 runs (60 atoms, cell with vacuum): 42 min (3 k-points) and 52 min (6 k-points) on 32 vCPUs (AMD EPYC).", "Together these used 83 vCPU-hours.", "These runs were for 8 cuts of its faces together."]}}